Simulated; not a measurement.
{"formula": "Zr4Ta2In3N3", "space_group": "C2/c", "property": "plasma frequency and Fermi velocity", "method": {"name": "r²SCAN", "program": "The DFT code and BoltzTraP2 26.3.1", "known_error": "In our tests on 28 metals, its plasma frequencies missed the measured ones by 13% in the median and were mostly too high, most of all in the magnets Fe and FeSn, at 1.7 and 2.6 times the measured."}, "notes": ["BoltzTraP2 interpolated the bands from 1116 irreducible k-points. The sums over the Fermi surface are at 300 K, without spin–orbit coupling. The plasma frequency is Drude's, unscreened. All electrons are taken to have one mean free path λ, which isn't calculated. Correlations that make electrons heavier are left out."], "structure": {"cell": {"a": 9.657, "b": 5.581, "c": 15.104, "beta": 102.39}, "sites": [["Zr", "8f", 0.1123, 0.0816, 0.0871], ["Zr", "8f", 0.2201, 0.0846, 0.413], ["Ta", "8f", 0.0579, 0.4154, 0.9206], ["In", "4e", 0, 0.8997, 0.25], ["In", "8f", 0.1581, 0.4255, 0.2496], ["N", "4c", 0.25, 0.25, 0], ["N", "8f", 0.0817, 0.2552, 0.4999]], "relaxed_in": "r²SCAN", "starting_structure": "a calculated one from the Open Quantum Materials Database"}, "values": {"plasma_frequency_eV": 3.18, "rms_fermi_velocity_1e5_m_per_s": 4.06, "resistivity_times_mean_free_path_1e-16_ohm_m2": 21.5, "lowest_plasma_frequency_eV": 2.09, "highest_plasma_frequency_eV": 3.67, "resistivity_times_mean_free_path_along_best_axis_1e-16_ohm_m2": 16.7, "resistivity_times_mean_free_path_along_worst_axis_1e-16_ohm_m2": 44.3}, "ground_state": {"method": "r²SCAN", "program": "dft", "energy_above_hull_meV_per_atom": 94, "magnetic_order": "none"}, "notes_on_the_results": {"notes": ["The plasma frequency is 3.67 eV along a, 3.54 along b and 2.09 normal to the ab plane, with a root mean square of 3.18. On their own k-mesh, these sums have 0.39 states per eV and atom at the Fermi level.", "The resistivity times λ is 16.7 × 10⁻¹⁶ Ω m² along a, 17.5 along b and 44.3 normal to the ab plane, with a harmonic mean of 21.5."]}, "run_times": {"this_property": ["r²SCAN single point with band energies, 7 runs (24 atoms, 120 k-points): from 17 s (bands at 61 k-points) to 4.4 min (bands at 1,116 k-points) on 16 vCPUs, summing to 12 min.", "BoltzTraP2, band interpolation and Boltzmann transport, 4 runs (24 atoms, 11 bands): from 4 s (61 irreducible k-points) to 10 s (1,116 irreducible k-points) on 4 vCPUs (AMD EPYC), summing to 26 s.", "Together these used 3.1 vCPU-hours."]}}